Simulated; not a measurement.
{"property": "how strain changes a hop's barrier", "host": "zinc-blende InP", "formula": "InP", "defect": "Sn on a site of In paired with a vacancy of In", "symbol": "Sn_In–v_In", "method": "Plane-wave PAW DFT, in a supercell of 256 sites with one k-point away from Γ, Gaussian smearing of 0.01 eV and no symmetry, at 0 K and without vibrations, dispersion or spin–orbit coupling. The starts are the lowest form and the highest saddle of the lowest path for long-range travel that a search with elastic bands had found in r²SCAN, without strain and with an older build. That path keeps the vacancy within 5.8 Å of the guest. r²SCAN relaxed the atoms to 0.005 eV/Å without strain, and to 0.01 at each strain of the series. The saddle, to twice those forces, came from a minimum-mode search that tested its curvature and order once but not its ends, and was mostly followed by relaxations across that mode and our own Newton steps along it. HSE06 and PBEsol each moved the atoms again, without strain. Each method has its own lattice and elastic constants, and its cutoff's middle is 450 eV in r²SCAN, 390 eV in HSE06 and 390 eV in PBEsol. Each relaxed cell was searched for lower electronic states. A strained one starts from the unstrained structure and magnetic order, so another form may come lower under strain. Dipoles come from the stress less the perfect supercell's, averaged over the defect's own symmetry. Charged formation energies have Kumagai and Oba's correction, with r²SCAN's static permittivity and its slope in the strain. Their dipoles take the band edge's own slope, in place of the program's estimated offset. A barrier is a plain difference of energies.", "known_error": "This kind missed its check against measurements. The main methods missed five measured migration volumes, all small, by 93% of their mean size on average. Only one was in a host with a gap, germanium, where r²SCAN has the right sign but over twice the size. No saddle's anisotropy was checked. A migration volume can depend on the supercell's size, mostly in oxides and Ge. In r²SCAN a larger supercell changed 13 of 77 migration volumes by over 10% and 0.5 Å³, with a median of 19% among those. Ten of them were among the 32 in oxides, and two among the five in Ge.", "definitions": "Strain and stress are positive in tension. The conventional cell's a lies along x and its b in the plane of x and y, and tensors are listed as xx, yy, zz, yz, xz and xy. The elastic dipole is minus the formation energy's slope in the strain, with the atoms' chemical potentials fixed. The relaxation volume is that energy's slope in the pressure, where 1 Å³ is 6.24 meV/GPa. It's the crystal's change of volume at a fixed number of sites. An atom's listed neighbours are only its nearest, and may leave out bonds that are over about a tenth longer. So these volumes and the series leave out the new site that a vacancy's atom may take elsewhere, which its formation volume and enthalpy would include. A charged defect's values depend on where its electrons go, and have the Fermi level tied to the valence band's top unless they name the conduction band. Where a strain splits either edge, dipoles and slopes take its mean. The barrier is the saddle's energy over the lowest form's, which needn't lie beside it, and leaves out the defect's formation. The migration dipole is the saddle's less the mean over the lowest form's orientations, and a positive migration volume means that pressure raises the barrier. Under biaxial strain the crystal is a film on the named plane with a free face, and under uniaxial stress a bar along the named direction with free sides, both by linear elasticity. Slopes are for the printed orientation under each equivalent plane or direction. The series takes at each sign the one that lowers the energy most, as if the defect could turn, and does so for the form and the saddle separately, so it gives the easiest copy of this hop, which needn't be enough for long-range travel. The barrier's slopes hold only while a strain splits the lowest form's orientations by less than kT.", "notes": ["This charge needn't be the stable one at a given Fermi level.", "At a biaxial strain of +2% in r²SCAN, the saddle may have changed its form, as an atom moved 0.35 Å."], "host_crystal": {"space_group": "F-43m", "a_b_c_Å": {"r²SCAN": [5.907, 5.907, 5.907], "HSE06": [5.902, 5.902, 5.902], "PBEsol": [5.878, 5.878, 5.878]}, "volume_per_atom_Å3": {"r²SCAN": 25.76, "HSE06": 25.7, "PBEsol": 25.39}, "bulk_modulus_GPa": {"r²SCAN": 68, "HSE06": 69, "PBEsol": 67}, "elastic_constants_in_r²SCAN_GPa": {"C11": 98, "C12": 53, "C44": 46}, "band_gap_eV": {"r²SCAN": 1.03, "HSE06": 1.36, "PBEsol": 0.57}, "gap_under_pressure_meV_per_GPa": {"r²SCAN": 85.5, "HSE06": 88.5, "PBEsol": 80.2}}, "lowest_form": {"charge": -2, "net_spin_μB": 0, "structure_in_r²SCAN": {"point_group_within_0.04_Å": "m", "in_words": "One Sn has 4 P at 2.50 to 2.57 Å, and lies on a site of In, which in the perfect crystal has 4 neighbours at a mean 2.56 Å. A site of In, which in the perfect crystal has 4 neighbours at a mean 2.56 Å, is empty, with 4 P at 2.24 to 2.29 Å from its middle. The host's other largest moves are P by 0.32 Å, P by 0.32 Å and P by 0.31 Å.", "nearest_atoms_Å": ["Sn -1.44 -1.44 -0.04", "P 0.16 2.75 1.33", "P 2.75 0.16 1.33", "P 2.74 2.74 -1.27", "P 0.10 0.10 -1.24", "P -2.94 -0.04 1.50", "P -0.04 -2.94 1.50", "P -2.98 -2.98 -1.42"]}, "Bader_charges_and_volumes_in_r²SCAN": "Sn +1.02 e and 23.0 Å³; the perfect host's In +0.98 e and 21.6 Å³; the perfect host's P -0.98 e and 30.0 Å³", "elastic_dipole_eV": {"r²SCAN": [-9.1, -9.1, -9.6, -0.1, -0.1, 0.3], "HSE06": [-9.0, -9.0, -9.5, -0.1, -0.1, 0.4], "PBEsol": [-11.6, -11.6, -11.9, -0.1, -0.1, 0.3]}, "relaxation_volume_Å3": {"r²SCAN": -21.8, "HSE06": -21.1, "PBEsol": -28.1}, "relaxation_volume_with_the_Fermi_level_at_the_conduction_band_Å3": {"r²SCAN": -49.2, "HSE06": -49.5, "PBEsol": -53.8}}, "saddle": {"charge": -2, "net_spin_μB": 0, "structure_in_r²SCAN": {"point_group_within_0.04_Å": "m", "in_words": "One Sn lies between the sites, with 1 P at 2.42 Å and 2 P at 2.64 Å. A site of In, which in the perfect crystal has 4 neighbours at a mean 2.56 Å, is empty, with 3 P at 2.22 to 2.36 Å and 1 P at 3.33 Å from its middle. A site of In, which in the perfect crystal has 4 neighbours at a mean 2.56 Å, is empty, with 2 P at 2.29 to 2.35 Å and 2 P at 2.54 Å from its middle. The host's other largest moves are P by 0.77 Å and P by 0.34 Å.", "nearest_atoms_Å": ["Sn 0.23 0.23 0.36", "P -2.86 -2.86 -1.49", "P 2.70 2.70 -1.48", "P 0.35 0.35 -2.05", "P -2.81 -0.13 1.22", "P -0.13 -2.81 1.22", "P -0.21 2.64 1.35", "P 2.64 -0.21 1.35"]}, "Bader_charges_and_volumes_in_r²SCAN": "Sn +1.04 e and 22.9 Å³", "elastic_dipole_eV": {"r²SCAN": [-10.6, -10.6, -3.9, -0.6, -0.6, -1.2], "HSE06": [-11.3, -11.3, -3.9, -0.5, -0.5, -1.1], "PBEsol": [-11.9, -11.9, -6.2, -0.6, -0.6, -1.1]}, "relaxation_volume_Å3": {"r²SCAN": -19.6, "HSE06": -20.4, "PBEsol": -24.0}, "relaxation_volume_with_the_Fermi_level_at_the_conduction_band_Å3": {"r²SCAN": -47.0, "HSE06": -48.8, "PBEsol": -49.7}}, "hop": {"largest_moves_between_its_ends": "Sn by (2.8, 2.8, 0.0) Å", "barrier_eV": {"r²SCAN": 1.95, "HSE06": 2.06, "PBEsol": 1.78}, "migration_dipole_eV": {"r²SCAN": [-1.3, -1.3, 5.4, -0.6, -0.6, -1.2], "HSE06": [-2.2, -2.2, 5.2, -0.5, -0.5, -1.1], "PBEsol": [-0.2, -0.2, 5.5, -0.6, -0.6, -1.1]}, "migration_volume_Å3": {"r²SCAN": 2.2, "HSE06": 0.7, "PBEsol": 4.1}, "slopes_of_the_barrier": {"meV_per_%_of_biaxial_strain": {"(0 0 1)": {"r²SCAN": 85, "HSE06": 100, "PBEsol": 65}, "(0 1 0), (1 0 0)": {"r²SCAN": -55, "HSE06": -54, "PBEsol": -55}}, "meV_per_%_of_strain_under_uniaxial_stress": {"[1 1 0]": {"r²SCAN": 54, "HSE06": 60, "PBEsol": 43}, "[1 -1 0]": {"r²SCAN": 30, "HSE06": 38, "PBEsol": 20}, "[1 0 -1], [0 1 -1]": {"r²SCAN": -33, "HSE06": -31, "PBEsol": -33}, "[0 1 1], [1 0 1]": {"r²SCAN": -21, "HSE06": -22, "PBEsol": -21}}}, "classical_rates_with_an_assumed_prefactor_of_1e13_per_s": {"at_400_°C": {"log10_of_hops_per_s": {"r²SCAN": -1.6, "HSE06": -2.4, "PBEsol": -0.3}, "factor_at_1_GPa_of_pressure": {"r²SCAN": 0.79, "HSE06": 0.93, "PBEsol": 0.64}, "range_of_the_methods_in_decades": 2.1}}}, "agreement_of_the_methods": "Each of the defect's volumes and slopes has 3 methods. Of the 11 that aren't close to zero, they agree on every sign, and their range is a median 18% of the largest size.", "series_in_r²SCAN": {"hydrostatic_pressure": {"volume_change_%": [-1.5, 0.0, 1.5], "pressure_GPa": [1.06, 0.0, -0.99], "lowest_form": {"mean_distance_from_Sn_to_its_4_nearest_P_Å": [2.537, 2.547, 2.558], "mean_distance_from_an_empty_site_of_In_to_its_neighbours_Å": [2.213, 2.256, 2.301]}, "saddle": {"mean_distance_from_Sn_to_its_3_nearest_P_Å": [2.538, 2.569, 2.602], "mean_distance_from_an_empty_site_of_In_to_its_neighbours_Å": [2.475, 2.501, 2.527]}, "barrier_eV": [1.969, 1.954, 1.943]}, "biaxial_strain_on_(0 0 1)_unless_another_is_named": {"strain_%": [-2.0, -1.0, 0.0, 1.0, 2.0], "stress_GPa": [-1.98, -0.96, 0.0, 0.9, 1.75], "volume_change_per_unit_strain": 0.91, "lowest_form": {"plane": ["(0 1 0)", "(0 1 0)", null, "(0 0 1)", "(0 0 1)"], "mean_distance_from_Sn_to_its_4_nearest_P_Å": [2.533, 2.54, 2.547, 2.552, 2.556], "mean_distance_from_an_empty_site_of_In_to_its_neighbours_Å": [2.208, 2.232, 2.256, 2.285, 2.316]}, "saddle": {"plane": ["(0 0 1)", "(0 0 1)", null, "(0 1 0)", "(0 1 0)"], "mean_distance_from_Sn_to_its_3_nearest_P_Å": [2.518, 2.534, 2.569, 2.574, 2.666], "mean_distance_from_an_empty_site_of_In_to_its_neighbours_Å": [2.468, 2.486, 2.501, 2.519, 2.523]}, "barrier_eV": [1.811, 1.879, 1.954, 1.887, 1.806]}, "uniaxial_stress_along_[1 1 0]_unless_another_is_named": {"strain_%": [-1.0, 0.0, 1.0], "stress_GPa": [-0.94, 0.0, 0.91], "volume_change_per_unit_strain": 0.45, "lowest_form": {"direction": ["[0 1 1]", null, "[1 1 0]"], "mean_distance_from_Sn_to_its_4_nearest_P_Å": [2.544, 2.547, 2.549], "mean_distance_from_an_empty_site_of_In_to_its_neighbours_Å": [2.244, 2.256, 2.271]}, "saddle": {"direction": ["[1 1 0]", null, "[1 0 -1]"], "mean_distance_from_Sn_to_its_3_nearest_P_Å": [2.55, 2.569, 2.568], "mean_distance_from_an_empty_site_of_In_to_its_neighbours_Å": [2.491, 2.501, 2.511]}, "barrier_eV": [1.903, 1.954, 1.921]}}, "run_times": ["r²SCAN relaxation and search for lower states of the perfect supercell, in the DFT code (256 atoms): 167 s on 32 vCPUs (AMD EPYC).", "r²SCAN relaxation and search for lower states, in the DFT code (255 atoms): 182 s on 32 vCPUs (AMD EPYC).", "r²SCAN relaxations and searches for lower states under strain of the perfect supercell, in the DFT code, 6 runs (256 atoms): 262 to 529 s each on 32 vCPUs (AMD EPYC).", "r²SCAN relaxations and searches for lower states under strain, in the DFT code (255 atoms): 3,771 s on 32 vCPUs (Intel Xeon).", "r²SCAN saddle search and search for lower states, in the DFT code (255 atoms): 1,154 s on 32 vCPUs (Intel Xeon).", "r²SCAN saddle searches and searches for lower states under strain, in the DFT code (255 atoms): 3,830 s on 32 vCPUs (AMD EPYC).", "HSE06 relaxation and search for lower states of the perfect supercell, in the DFT code (256 atoms): 72 s on one H200.", "HSE06 relaxation and search for lower states, in the DFT code (255 atoms): 6,903 s on 32 vCPUs (Intel Xeon).", "HSE06 saddle search and search for lower states, in the DFT code (255 atoms): 5,927 s on 32 vCPUs (Intel Xeon).", "PBEsol relaxation and search for lower states of the perfect supercell, in the DFT code (256 atoms): 129 s on 32 vCPUs (AMD EPYC).", "PBEsol relaxation and search for lower states, in the DFT code (255 atoms): 132 s on 32 vCPUs (Intel Xeon).", "PBEsol saddle search and search for lower states, in the DFT code (255 atoms): 549 s on 32 vCPUs (Intel Xeon)."]}